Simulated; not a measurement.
{"formula": "GeSi3", "space_group": "P-4m2", "property": "core-level binding energy in X-ray photoemission", "of": {"line": "Ge 3d5/2"}, "method": {"name": "HSE06 without the valence electrons' spin–orbit coupling, with a core electron taken out of one atom in a supercell of 32 atoms, and the valence electrons relaxed (ΔSCF)", "program": "dft", "known_error": "In our tests without moments, this calculation in HSE06 put 15 measured lines of elements past Ti too low by 0.4 to 2.8 eV, so only differences between one element's crystals should be set against measurements."}, "notes": ["The hole leaves the supercell charged. The DFT code adds 0.19 eV for its periodic images, with the electrons' permittivity of 12.3 that it gives in r²SCAN.", "Counted from the valence band's top, an energy tells as much of that top as of the atom's charge, and a spectrum that is counted from the Fermi level would lie higher.", "The energies are the calculation's own, with no measured line to set their scale. In the supercell, the DFT code's search for a lower state of the electrons was off. Satellites, vibrations and surfaces are left out."], "values": {"binding_energy_from_the_valence_band_top_eV": 28.57, "counted_from": "the valence band's top"}, "structure": {"cell": {"a": 3.885, "c": 5.493}, "sites": [["Ge", "1a", 0, 0, 0], ["Si", "1c", 0.5, 0.5, 0.5], ["Si", "2g", 0, 0.5, 0.2549]], "relaxed_in": "r²SCAN", "starting_structure": "an ordered model of a disordered alloy, made by putting other elements into a structure from the Materials Project or the Crystallography Open Database and relaxing it with the learned potential PET-OMat"}, "ground_state": {"method": "r²SCAN", "program": "dft", "energy_above_hull_meV_per_atom": 8, "magnetic_order": "none"}, "notes_on_the_results": {"notes": ["The same calculation in plain r²SCAN gives 29.62 eV. Part of that difference is the core's own, and alike in all of the element's crystals.", "The remaining notes are on the crystal's structure and ground state.", "At its size, the gap in r²SCAN is typically 20 to 40% too narrow, by our tests, and can be under half the real one."]}, "run_times": {"this_property": ["HSE06 single point (4 atoms, 128 k-points): 9 s on 16 vCPUs (AMD EPYC).", "r²SCAN DFPT permittivity and Born charges with their ground state (4 atoms, 392 k-points, 2,304-point k-mesh for the density and further k-points of its own for the field's response): 27 s on 4 vCPUs (AMD EPYC).", "pydefect, image-charge correction: 2 s on 4 vCPUs (AMD EPYC).", "HSE06 ΔSCF core-level binding energy from a ground state and a spin-polarised core-hole run (32 atoms, 16 k-points): 5.7 min on 16 vCPUs (AMD EPYC).", "r²SCAN single point (4 atoms, 128 k-points): 5 s on 4 vCPUs (AMD EPYC).", "r²SCAN ΔSCF core-level binding energy from a ground state and a spin-polarised core-hole run (32 atoms, 16 k-points): 25 s on 16 vCPUs (AMD EPYC).", "Together these used 1.7 vCPU-hours."]}}